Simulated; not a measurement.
{"formula": "Rb5Ti2F12", "space_group": "P1", "property": "magnetic ordering temperature, exchange couplings and magnons", "method": {"name": "r²SCAN+U (U = 1.4 eV on Ti) fit to collinear orders' energies, with a classical Monte Carlo", "program": "The DFT code and UppASD 6.0.2", "known_error": "On oxides and fluorides with a U it was mostly too low, and came within a quarter of the measured ordering temperature for 7 of 9 in our first test but only 1 of 11 in a second, where it gave 0.1 to 2 times the measured one, and it was far too high for a ferromagnetic iodide."}, "notes": ["These values belong to the calculated collinear order, which may well not be the real one, and another order would have others.", "The couplings are from the energies of collinear orders, with the relaxed crystal held. 14 runs were made, in cells of up to 38 atoms. The k-meshes have 30 to 36 points.", "The model leaves out anisotropy, which can hold a collinear order against a small gain.", "The Curie–Weiss temperature is much rougher than an ordering temperature, and can have the wrong sign where couplings compete.", "A coupling's neighbours are the number of such pairs that an atom of its first site has, on average.", "With the same couplings, quantum spins S would have mean-field and Curie–Weiss temperatures (S + 1)/S times as large as these classical ones.", "With a U the couplings and magnons may still be too strong. Classical spins order too low, which can hide that in the temperature.", "An element's sites are numbered as they come in the structure.", "The remaining notes are on the crystal's structure and ground state.", "In our tests on five chlorides and bromides, the gap in r²SCAN with a U was up to 1.5 eV too narrow. We have tested no fluoride, whose gap may be several eV too narrow.", "r²SCAN+U can choose the wrong magnetic order, or give one to a crystal that really has none.", "A U can give moments to a compound with one d electron that really has none, as it does the metal SrVO₃, and VO₂, whose ions really pair."], "caution": "Some of these results are doubtful; see the notes after them.", "structure": {"cell": {"a": 6.247, "b": 7.352, "c": 8.674, "alpha": 84.7, "beta": 84.65, "gamma": 67.57}, "sites": [["Rb", "1a", 0, 0, 0], ["Rb", "1a", 0.0425, 0.844, 0.4348], ["Rb", "1a", 0.2952, 0.4072, 0.1056], ["Rb", "1a", 0.525, 0.815, 0.7427], ["Rb", "1a", 0.7632, 0.3937, 0.3853], ["Ti", "1a", 0.2196, 0.3602, 0.6549], ["Ti", "1a", 0.5373, 0.9013, 0.2096], ["F", "1a", 0.1414, 0.1523, 0.6018], ["F", "1a", 0.1322, 0.3013, 0.8595], ["F", "1a", 0.2824, 0.4332, 0.4468], ["F", "1a", 0.2738, 0.5751, 0.7254], ["F", "1a", 0.2023, 1.0916, 0.2353], ["F", "1a", 0.5305, 0.1986, 0.6656], ["F", "1a", 0.4114, 0.7155, 0.1343], ["F", "1a", 0.5225, 0.805, 0.4231], ["F", "1a", 0.5581, 0.9965, -0.0047], ["F", "1a", 0.6736, 0.0984, 0.2567], ["F", "1a", 0.9119, 0.539, 0.6251], ["F", "1a", 0.8685, 0.7053, 0.1884]], "relaxed_in": "r²SCAN+U (U = 1.4 eV on Ti)", "starting_structure": "a calculated one from the Alexandria database"}, "values": {"curie_temperature_K": null, "mean_field_temperature_K": null, "curie_weiss_temperature_K": -0.23, "model_keeps_the_order": false, "magnon_bandwidth_meV": null, "mean_spins_with_what_they_induce_μB": {"Ti2": 1.0}, "chief_couplings": [{"pair": "Ti2–Ti2", "distance_Å": 6.25, "neighbours": 2, "J_meV": -0.03}, {"pair": "Ti2–Ti2", "distance_Å": 7.35, "neighbours": 2, "J_meV": 0.0}, {"pair": "Ti2–Ti2", "distance_Å": 7.62, "neighbours": 2, "J_meV": 0.0}]}, "ground_state": {"method": "r²SCAN+U", "program": "dft", "energy_above_hull_meV_per_atom": 35, "magnetic_order": "ferromagnetic", "kind_of_order_is_decided_in_this_method": false}, "notes_on_the_results": {"notes": ["They are fitted to E = −Σ J e·e over pairs of unit vectors, so a positive J favours parallel spins. There are 4 couplings, out to 8.7 Å, which take in those of longer bonds. Of the couplings, 1 is too small to tell from none, and taken as none. The fit misses the energies by 0.00 meV per spin, where those energies span 0.06 meV per spin. One of the orders lies 0.06 meV per spin below the calculated order.", "All of one atom's couplings add up to: Ti2 −0.06 meV.", "Cooled in UppASD, the model ends in a spiral or canted state, 0.06 meV per spin below this order. In that state the Ti2–Ti2 pairs at 6.25 Å that are parallel in this order have a mean cosine of −1.00, and the Ti2–Ti2 pairs at 7.35 Å that are parallel in this order have a mean cosine of −1.00.", "In a classical Monte Carlo (UppASD) the cooled state orders at 0.05 K, against 0.22 K in mean field. Since that state isn't the collinear order that was calculated, neither of its temperatures is given as a value. In one direction its order has next to no stiffness, since its layers or chains are hardly coupled or since couplings cancel, and a lone layer or chain of such spins never quite orders. So the Monte Carlo's figure is only an estimate: the temperature at which the order spreads across the finite sample that was simulated, or across one of its layers. Whether and where the real crystal orders would depend on its anisotropy and on quantum fluctuations, which are left out.", "The remaining notes are on the crystal's structure and ground state.", "The crystal's relaxation moved far from the starting structure.", "The magnetic order is undecided, since the lowest states are too close to rank with confidence."]}, "run_times": {"this_property": ["r²SCAN+U single point, 14 runs (38 atoms, spin-polarised): from 34 s to 2.9 min (both of those: 30 k-points) on 16 vCPUs, summing to 19 min.", "UppASD, classical Heisenberg Monte Carlo temperature scan with the model's ground state (1 spin and 3 couplings per cell, supercells of some thousands of spins): 34 s on 16 vCPUs (AMD EPYC).", "Together these used 5.2 vCPU-hours."]}}